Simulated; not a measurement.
{"formula": "Sr2IrSi3", "space_group": "Fmmm", "property": "plasma frequency and Fermi velocity", "method": {"name": "r²SCAN", "program": "The DFT code and BoltzTraP2 26.3.1", "known_error": "In our tests on 28 metals, its plasma frequencies missed the measured ones by 13% in the median and were mostly too high, most of all in the magnets Fe and FeSn, at 1.7 and 2.6 times the measured."}, "notes": ["BoltzTraP2 interpolated the bands from 911 irreducible k-points. The sums over the Fermi surface are at 300 K, without spin–orbit coupling. The plasma frequency is Drude's, unscreened. All electrons are taken to have one mean free path λ, which isn't calculated. Correlations that make electrons heavier are left out."], "structure": {"cell": {"a": 8.251, "b": 9.47, "c": 14.265}, "sites": [["Sr", "8f", 0.25, 0.25, 0.25], ["Sr", "8h", 0, 0.2453, 0], ["Ir", "8i", 0, 0, 0.1661], ["Si", "8i", 0, 0, 0.3286], ["Si", "16n", 0.2442, 0, 0.0855]], "relaxed_in": "r²SCAN", "starting_structure": "a calculated one from the Alexandria database"}, "values": {"plasma_frequency_eV": 3.04, "rms_fermi_velocity_1e5_m_per_s": 4.72, "resistivity_times_mean_free_path_1e-16_ohm_m2": 28.7, "lowest_plasma_frequency_eV": 0.86, "highest_plasma_frequency_eV": 3.69, "resistivity_times_mean_free_path_along_best_axis_1e-16_ohm_m2": 19.5, "resistivity_times_mean_free_path_along_worst_axis_1e-16_ohm_m2": 236}, "ground_state": {"method": "r²SCAN", "program": "dft", "energy_above_hull_meV_per_atom": 54, "magnetic_order": "none"}, "notes_on_the_results": {"notes": ["The plasma frequency is 3.69 eV along c, 3.64 along a and 0.86 along b, with a root mean square of 3.04. On their own k-mesh, these sums have 0.37 states per eV and atom at the Fermi level.", "The resistivity times λ is 19.5 × 10⁻¹⁶ Ω m² along c, 20.5 along a and 236 along b, with a harmonic mean of 28.7."]}, "run_times": {"this_property": ["r²SCAN single point with band energies, 7 runs (12 atoms, 189 k-points): from 7 s (bands at 58 k-points) to 27 s (bands at 911 k-points) on 16 vCPUs (AMD EPYC), summing to 2.1 min.", "BoltzTraP2, band interpolation and Boltzmann transport, 4 runs (12 atoms, 6 bands): from 4 s (58 irreducible k-points) to 8 s (911 irreducible k-points) on 4 vCPUs (AMD EPYC), summing to 20 s.", "Together these used 34 vCPU-minutes."]}}